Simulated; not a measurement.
{"formula": "Ti2GaN", "space_group": "R3m", "property": "electric field gradients and quadrupole couplings", "method": {"name": "r²SCAN", "program": "dft", "known_error": "In our tests on 74 crystals, 83 quadrupole couplings of various elements lay typically 10% from the measured ones, and within 25% four times in five, though small ones can be far off."}, "notes": ["The gradients are for atoms at rest. Vzz is the tensor's principal value of largest size. A coupling is the size of eQVzz/h, for the isotope's tabulated quadrupole moment Q (Stone, IAEA, INDC(NDS)-0833, 2021). A site's number counts its element's sites in the structure's order."], "caution": "Some of these results are doubtful; see the notes after them.", "values": {"sites": {"Ti1": {"Vzz_1e21_V_per_m2": 1.1, "asymmetry": 0.0, "isotope": "49Ti", "quadrupole_coupling_size_MHz": 6.56, "highest_NQR_line_MHz": 1.41}, "Ti2": {"Vzz_1e21_V_per_m2": 1.0, "asymmetry": 0.0, "isotope": "49Ti", "quadrupole_coupling_size_MHz": 5.96, "highest_NQR_line_MHz": 1.28}, "Ga": {"Vzz_1e21_V_per_m2": -14.2, "asymmetry": 0.0, "Vzz_axis": "along c", "isotope": "69Ga", "quadrupole_coupling_size_MHz": 58.7, "highest_NQR_line_MHz": 29.3}, "N": {"Vzz_1e21_V_per_m2": 0.21, "asymmetry": 0.0, "isotope": "14N", "quadrupole_coupling_size_MHz": 0.104, "highest_NQR_line_MHz": 0.078}}}, "structure": {"cell": {"a": 2.984, "c": 20.091}, "sites": [["Ti", "3a", 0, 0, 0], ["Ti", "3a", 0, 0, 0.2178], ["Ga", "3a", 0, 0, 0.4416], ["N", "3a", 0, 0, 0.6099]], "relaxed_in": "r²SCAN", "starting_structure": "a calculated one from the Alexandria database"}, "ground_state": {"method": "r²SCAN", "program": "dft", "energy_above_hull_meV_per_atom": 29, "magnetic_order": "none"}, "notes_on_the_results": {"notes": ["By Löwdin's projections, Ga's p orbital along the axis of Vzz holds 1.07 electrons, and the two across it 0.67 each on average. These counts move charge from anions to cations, so they compare only between sites with like neighbours, and to about 0.03 electron. In our tests such counts followed large changes of a gradient, but not always those of about 10%.", "At Ti1, Ti2 and N, a coarser mesh of k-points may change the gradient by up to a quarter, or by 0.04 × 10²¹ V/m² where it is small.", "The remaining notes are on the crystal's structure and ground state.", "The crystal lies 29 meV per atom above another structure of this formula, one from the Materials Project in space group P6_3/mmc."]}, "run_times": {"this_property": ["r²SCAN single point with electric field gradients (4 atoms, 21,600 k-points): 26 s on 16 vCPUs (AMD EPYC).", "r²SCAN single point with electric field gradients (4 atoms, 7,744 k-points): 37 s on 4 vCPUs (AMD EPYC).", "r²SCAN single point (4 atoms, 5,324 k-points): 31 s on 4 vCPUs (AMD EPYC).", "Together these used 11 vCPU-minutes."]}}